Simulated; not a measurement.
{"formula": "Cu13Ge3MoS16", "space_group": "P-43n", "property": "optical response and colour of a metal", "method": {"name": "r²SCAN", "program": "dft", "known_error": "In our tests on 21 metals, its reflectance near 633 nm missed the measured one by 4 percentage points in the median, but by 19 to 28 in copper, TiN and AuAl₂, and in an earlier test by 38 in VN."}, "notes": ["The spectrum is that of independent particles, without local fields or spin–orbit coupling. The free electrons' damping isn't calculated, but taken as 0.1 eV. The transitions between bands are smeared by 0.1 eV, and their lifetimes, which would smooth peaks and dips, are left out.", "A reflectance is a flat surface's at normal incidence, and the colour is that of its mirror reflection in daylight. They and ε are means over polarisations. The film is free-standing and has that mean ε, and the sunlight is AM1.5G. The sphere is far smaller than the wavelength, and a value for a range is a mean over photon energy.", "r²SCAN puts the filled d bands of Cu too high, so any transitions from them begin too low, in a true metal by some tenths of an eV.", "The lowest plasmon is taken as the first energy at which ε₁ rises through zero with an ε₂ under 2, or under 5 if that zero is sharp. The strongest peak of energy loss can lie far higher. Over 8 eV ε₁ often grazes zero, so the plasmon can be many eV wide, and another zero could have counted. Its energy hasn't been tested against measurement."], "structure": {"cell": {"a": 10.549}, "sites": [["Cu", "6c", 0.25, 0.5, 0], ["Cu", "8e", 0.2472, 0.2472, 0.2472], ["Cu", "12f", 0.2581, 0, 0], ["Ge", "6d", 0.25, 0, 0.5], ["Mo", "2a", 0, 0, 0], ["S", "8e", 0.3759, 0.3759, 0.3759], ["S", "24i", 0.1216, 0.3737, 0.6286]], "relaxed_in": "r²SCAN", "starting_structure": "a measured one from the Crystallography Open Database"}, "values": {"unscreened_plasma_energy_of_free_electrons_eV": 1.35, "lowest_plasmon_eV": 19.34, "interband_onset_eV": null, "reflectance_percent": {"450 nm": 25, "550 nm": 35, "633 nm": 33, "650 nm": 33}, "permittivity_at_633_nm": {"ε1": 8.4, "ε2": 8.1}, "interband_ε2": {"0.5 eV": 2.7, "0.75 eV": 0.81, "1 eV": 3.2, "1.25 eV": 3.6, "1.5 eV": 8.8, "2 eV": 8.2, "3 eV": 5.4, "5 eV": 6.9}, "colour_CIELAB": {"L*": 65, "a*": -4, "b*": 11, "C*": 12}, "sunlight_absorbed_by_an_opaque_piece_percent": 69, "daylight_through_a_10_nm_film_percent": 44, "absorption_of_a_small_sphere_in_water_um2_per_um3": {"400 to 700 nm": 14, "700 to 1350 nm": 3.4}, "mean_interband_ε2_from_800_to_2500_nm": 3.4}, "ground_state": {"method": "r²SCAN", "program": "dft", "energy_above_hull_meV_per_atom": 0, "magnetic_order": "none"}, "notes_on_the_results": {"notes": ["The mean ε₁ first rises through zero at 0.51 eV, but with an ε₂ of 4.0 that is too damped to count as a plasmon. With such a loss a zero counts only if its width is under a fifth of its energy, and this one's width is 0.18 eV, which depends on the assumed damping. The lowest zero that is sharp, or has little loss, is the plasmon at 19.34 eV.", "Up to 8 eV, the mean ε₂ of the transitions between bands has local peaks of 9.5 at 2.2 eV, 8.4 at 3.7 eV, 6.9 at 5.0 eV and 7.3 at 6.2 eV. It is already over 1 at 0.3 eV, the lowest energy that is looked at, so no onset is given. A clear window, in which it stays under 1 just above the plasmon, is looked for only where the plasmon lies under 5 eV.", "Between 0.5 and 5 eV, a small sphere of it in water absorbs with its most prominent peak at 3.76 eV, where its cross-section for each volume is 30 μm² per μm³ and ε is 3.1 + 6.6i. The sphere's plasmon needs ε₁ near −3.5 and a small ε₂.", "The remaining notes are on the crystal's structure and ground state.", "The ground state's Fermi level lies less than 0.1 eV below a gap of about 0.7 eV, with 2 holes between them for every 66 atoms."]}, "run_times": {"this_property": ["r²SCAN single point with independent-particle optics (66 atoms, 54 k-points, 751 bands, k·p interpolation between the k-points): 3.7 min on 16 vCPUs (AMD EPYC)."]}}